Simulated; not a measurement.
{"guest": "W", "face": "C49-TiSi₂(021)", "about": "W in place of Ti, from the face inwards. That bears on whether it gathers at the face of a growing film of TiSi2, or is buried in it. The face was cut from the crystal with a = 3.54, b = 13.59, c = 3.57 Å, with Si outermost. By rev-vdW-DF2's static energies this ending would take up more Si even at the film's Si-poor limit, so the real face would probably be partly covered.", "method": "Plane-wave PAW DFT in VASP 6.6.1, with its usual datasets at 450 eV. rev-vdW-DF2 made the structures, from the proposals of the learned potential PET-MAD. RPBE, BEEF-vdW and r²SCAN+rVV10 are single points on those, with all lengths scaled to each one's own lattice. The face is an ideal one, in a small cell with no other defect, and energies are electronic unless they say otherwise. The slab is Ti24Si48, 11.8 Å thick with its lowest 24 atoms held, in a cell of 0.81 nm² by 25.3 Å. Its k-mesh is 2×2 shifted for structures and 4×4 shifted for energies, which are extrapolated from a Gaussian smearing of 0.2 eV, and have a dipole correction. The slab's runs have no spin, and each state was tested for a magnet from one start in rev-vdW-DF2. Against rev-vdW-DF2's, lengths are +0.8% in RPBE, -0.1% in BEEF-vdW, -0.4% in r²SCAN+rVV10. The guest is counted from solid W, and the atom that it replaces from solid Ti, which needn't be in equilibrium with this compound.", "search": "One Ti atom was replaced in each of 4 of its planes. At each site, PET-MAD relaxed 32 starts up to 1.5 Å off the site, and DFT the lowest one or two that stayed within 2.4 Å of it and left the other atoms on theirs. Any structure in which whole planes of the film had slid was set aside, even if lower, since these values are for the unfaulted film. The guest may be lower between the atoms, on top of the face, or where a neighbour has filled the site, none of which is sought here, and nor is any barrier.", "known_errors": ["Our check against measurements, mostly quoted ones, had only lone atoms in pure metals, with no halogen and only two on a lattice site. It added the interstitials' zero-point energies. For the deepest H's energy against the enthalpy of solution in the bulk, in 14 cases (H), rev-vdW-DF2 was off by a mean 0.11 eV (24% of their mean size), and by 21% in the changes between them, which met our mark. The first figure is 42% in RPBE, 52% in BEEF-vdW and 23% in r²SCAN+rVV10. For the face's state against the deepest, beside the enthalpy of segregation, in 15 cases (C, S, Si and H), rev-vdW-DF2 was off by a mean 0.29 eV (23% of their mean size), and by 56% in the changes between them, which missed our mark. The first figure is 25% in RPBE, 25% in BEEF-vdW and 30% in r²SCAN+rVV10. Those on a lattice site were off by 0.70 eV (50%) and 0.75 eV (79%), against measurements that we had marked beforehand as weak.", "In random samples, the differences between a case's states and tops moved by a mean 0.01 eV (1% of their mean size) and at most 0.10 eV, in 174 cases, with two more k-points each way in rev-vdW-DF2. Lone atoms' formation energies then moved by a mean 0.01 eV (1% of their mean size) and at most 0.14 eV, in 171 cases. The Bader charges' grid wasn't tested.", "Our DFT code, a second code with its own datasets, differed on the energies between states and tops by a mean 0.02 eV (1% of their mean size) and at most 0.14 eV, in 122 cases, and in r²SCAN+rVV10 by a mean 0.02 eV (1% of their mean size) and at most 0.15 eV, in 122 cases. It didn't repeat the formation energies.", "On lattice sites, a larger slab moved those differences in rev-vdW-DF2 by a mean 0.11 eV (13% of their mean size) and at most 0.53 eV, in 18 cases, and the formation energies by a mean 0.09 eV (5% of their mean size) and at most 0.59 eV, in 20 cases.", "Between the atoms, a larger slab moved those differences in rev-vdW-DF2 by a mean 0.08 eV (4% of their mean size) and at most 0.37 eV, in 9 cases, and the formation energies by a mean 0.05 eV (4% of their mean size) and at most 0.20 eV, in 9 cases.", "With three times the starts, on the same potential, 1 of 119 states and 1 of 15 tops were new or over 0.05 eV lower."], "sites": [{"site_under_the_outermost_atoms_Å": 1.0, "the_guest_lies": "in the site", "formation_energy_eV": {"rev-vdW-DF2": 1.18, "RPBE": 1.06, "BEEF-vdW": 1.09, "r²SCAN+rVV10": 1.2, "range": "0.14 eV, 12% of their mean size", "signs": "agree"}, "energy_over_that_at_4.5_Å_eV": {"rev-vdW-DF2": -0.37, "RPBE": -0.4, "BEEF-vdW": -0.38, "r²SCAN+rVV10": -0.42, "range": "0.05 eV, 13% of their mean size", "signs": "agree"}, "in_rev-vdW-DF2": {"move_off_the_site_Å": 0.21, "height_over_the_clean_face's_outermost_atoms_Å": -1.26, "nearest_neighbours_Å": {"Si": [2.49, 2.52, 2.52, 2.62, 2.62, 2.63, 2.65, 2.65]}, "bader_charge_e": 0.17, "largest_move_of_a_film_atom_Å": 0.15, "it_and_its_neighbours_Å": "W 0.00 0.00 -1.26; Si -0.77 0.53 -3.57; Si 2.20 0.62 -2.31; Si 0.20 -2.28 -2.31; Si -2.51 -0.44 -1.86; Si -0.47 2.51 -1.86; Si -2.01 1.39 -0.29; Si 2.27 0.44 0.04; Si 0.39 -2.28 0.04"}}, {"site_under_the_outermost_atoms_Å": 1.3, "the_guest_lies": "in the site", "formation_energy_eV": {"rev-vdW-DF2": 1.3, "RPBE": 1.22, "BEEF-vdW": 1.23, "r²SCAN+rVV10": 1.39, "range": "0.17 eV, 13% of their mean size", "signs": "agree"}, "energy_over_that_at_4.5_Å_eV": {"rev-vdW-DF2": -0.25, "RPBE": -0.24, "BEEF-vdW": -0.24, "r²SCAN+rVV10": -0.22, "range": "0.03 eV, 13% of their mean size", "signs": "agree"}, "in_rev-vdW-DF2": {"move_off_the_site_Å": 0.14, "height_over_the_clean_face's_outermost_atoms_Å": -1.42, "nearest_neighbours_Å": {"Si": [2.51, 2.51, 2.62, 2.68, 2.68, 2.73, 2.73, 2.75, 2.75], "Ti": [3.2]}, "bader_charge_e": 0.17, "largest_move_of_a_film_atom_Å": 0.14, "it_and_its_neighbours_Å": "W 0.00 0.00 -1.42; Si -0.72 -1.68 -3.14; Si 1.32 1.27 -3.14; Si 2.13 -1.47 -1.82; Si -0.29 2.24 0.01; Si -2.20 -0.52 0.01; Si 2.43 0.43 -0.26; Si 0.45 -2.42 -0.26; Si -0.56 2.54 -2.32; Si -2.57 -0.37 -2.32; Ti -1.36 0.94 -4.16"}}, {"site_under_the_outermost_atoms_Å": 4.2, "the_guest_lies": "in the site", "formation_energy_eV": {"rev-vdW-DF2": 1.44, "RPBE": 1.35, "BEEF-vdW": 1.36, "r²SCAN+rVV10": 1.5, "range": "0.15 eV, 11% of their mean size", "signs": "agree"}, "energy_over_that_at_4.5_Å_eV": {"rev-vdW-DF2": -0.11, "RPBE": -0.11, "BEEF-vdW": -0.11, "r²SCAN+rVV10": -0.11, "range": "0.00 eV, 0% of their mean size", "signs": "agree"}, "in_rev-vdW-DF2": {"move_off_the_site_Å": 0.06, "height_over_the_clean_face's_outermost_atoms_Å": -4.21, "nearest_neighbours_Å": {"Si": [2.58, 2.58, 2.58, 2.58, 2.64, 2.64, 2.65, 2.67, 3.05, 3.05]}, "bader_charge_e": 0.18, "largest_move_of_a_film_atom_Å": 0.11, "it_and_its_neighbours_Å": "W 0.00 0.00 -4.21; Si -1.10 -1.38 -2.34; Si 0.90 1.52 -2.34; Si 0.20 -2.28 -5.41; Si 2.21 0.62 -5.41; Si -0.42 2.45 -5.10; Si -2.44 -0.47 -5.10; Si -0.73 0.51 -6.71; Si -2.12 1.46 -3.50; Si 0.79 -2.71 -3.05; Si 2.81 0.22 -3.05"}}, {"site_under_the_outermost_atoms_Å": 4.5, "the_guest_lies": "in the site", "formation_energy_eV": {"rev-vdW-DF2": 1.55, "RPBE": 1.46, "BEEF-vdW": 1.47, "r²SCAN+rVV10": 1.62, "range": "0.16 eV, 10% of their mean size", "signs": "agree"}, "in_rev-vdW-DF2": {"move_off_the_site_Å": 0.05, "height_over_the_clean_face's_outermost_atoms_Å": -4.45, "nearest_neighbours_Å": {"Si": [2.59, 2.59, 2.6, 2.6, 2.64, 2.66, 2.66, 2.76, 2.87, 2.87]}, "bader_charge_e": 0.18, "largest_move_of_a_film_atom_Å": 0.05, "it_and_its_neighbours_Å": "W 0.00 0.00 -4.45; Si -0.83 -1.58 -6.33; Si 1.18 1.33 -6.33; Si -2.12 -0.68 -3.12; Si -0.11 2.22 -3.12; Si 2.10 -1.45 -5.09; Si 2.43 0.48 -3.49; Si 0.41 -2.44 -3.49; Si 0.69 -0.48 -1.82; Si -2.67 -0.30 -5.46; Si -0.66 2.61 -5.46"}}], "run_times": ["rev-vdW-DF2 single points on a crystal at several volumes in VASP, 3 runs (1 to 6 atoms): 403 to 1,139 s each on 16 vCPUs (AMD EPYC).", "RPBE single points on a crystal at several volumes in VASP, 3 runs (1 to 6 atoms): 21 to 303 s each on 16 vCPUs (AMD EPYC, Intel Xeon).", "BEEF-vdW single points on a crystal at several volumes in VASP, 3 runs (1 to 6 atoms): 228 to 1,017 s each on 16 vCPUs (AMD EPYC, Intel Xeon).", "r²SCAN+rVV10 single points on a crystal at several volumes in VASP, 3 runs (1 to 6 atoms): 94 to 1,072 s each on 16 vCPUs (AMD EPYC).", "a search with the learned potential PET-MAD, 5 runs (72 atoms): 45 to 82 s each on 16 vCPUs (AMD EPYC).", "rev-vdW-DF2 relaxation of a slab in VASP, with the learned potential PET-MAD choosing the steps, 6 runs (72 atoms): 470 to 954 s each on 16 vCPUs (AMD EPYC, Intel Xeon).", "rev-vdW-DF2 single point on a slab in VASP, with Bader's charges by critic2, 5 runs (72 atoms): 879 to 1,417 s each on 16 vCPUs (AMD EPYC, Intel Xeon).", "RPBE, BEEF-vdW and r²SCAN+rVV10 single points on a slab in VASP, 5 runs (72 atoms): 4,184 to 9,292 s each on 16 vCPUs (AMD EPYC, Intel Xeon).", "rev-vdW-DF2 test for spin in VASP, 5 runs (72 atoms): 911 to 1,501 s each on 16 vCPUs (AMD EPYC, Intel Xeon)."]}